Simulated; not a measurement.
{"material": "amorphous B₀.₆Ga₀.₄O₁.₅ on GaP", "family": "amorphous insulators on silicon, germanium and other cubic channels", "design": {"channel": "GaP", "host": "B", "guest": "Ga", "share": 0.4, "nitrogen": 0}, "what": "band alignment of amorphous B₀.₆Ga₀.₄O₁.₅ and GaP(001), as the mean of 10 stacks", "method": "A stack is periodic, with two abrupt interfaces on GaP(001), and has no native oxide, interlayer, hydrogen or fixed charge. Both of the channel's faces end in Ga. The insulator has just enough extra anions to take the electrons of the faces' cut bonds. The insulator was melted and quenched between the faces by the learned potential PET-MAD, with every mass set to 25 u, under restraints that keep the channel whole, its back bonds free of anions, the anions apart and the film unpolarised. Then r²SCAN relaxed it for up to about eight steps at one k-point, with the channel's inner planes held, and lined up the two sides by the potentials at their atoms. The insulator's edges are medians over 6 cells of the glass alone, which PET-MAD quenched and r²SCAN relaxed. They are from PBE0 with 1/ε∞ of exact exchange, in one snapshot of PET-MAD's zero-point and 300 K vibrations. The channel's edges are HSE06's at r²SCAN's lattice, with the valence edge raised as spin–orbit coupling raises r²SCAN's. The code is our DFT code, but for the channel's lattice and spin–orbit shift and the glass's ε∞, which are VASP's. The optical permittivity is from r²SCAN in VASP.", "check_against_measurements": {"summary": "This method failed its check, against internal photoemission from one group on 12 channels and photoemission from seven groups on silicon. Between channels, a change in the insulator's conduction edge over the channel's valence edge was 0.68 eV off (root mean square), where 0.5 was allowed and predicting no change gives 0.70. A change of insulator was 0.69 eV off for electrons, against 0.64, and 0.87 for holes, against 0.92. Without silica, both were about twice as far off as predicting no change. Against internal photoemission, the conduction edges of insulators other than silica lay 0.5 eV too low on silicon, on average, and 0.5 eV too high on germanium. Barriers for holes were 0.7 eV too high on average, and Al₂O₃'s and HfO₂'s on silicon 0.9 to 2.3 eV too high. Nine of the alloy channels weren't compared, SiGe among them. The channel's gap, which the barrier for electrons subtracts, is unchecked, as are the density, the permittivity and the bonds.", "properties": {}}, "caveats": ["The potential feels no long-range field, and it sets where the ions near the interface end up, and so the interface's dipole. Melting eight pairs again in r²SCAN moved their mean barriers by up to 0.7 eV, and the standard errors leave that out.", "A stack has a gap if r²SCAN gives it over 0.3 eV at its one k-point. The others are averaged in, and the mean is unsound if they are the majority.", "By our own rule, a cell is partly crystallised if its cations' strongest Bragg peak is over half a perfect crystal's. Glassy ones have 0.15 to 0.4 of it, and some lie between.", "The hybrid's gaps of these glasses can miss those of real films by about 2 eV either way. Silica's is 9.9 eV against a measured 8.9 (Afanas'ev and Stesmans, 2000)."], "percent_of_stacks_with_a_gap": 100.0, "channel_gap_ev": 2.237, "values": {"electron_barrier_ev": 1.492, "hole_barrier_ev": 3.618, "insulator_gap_ev": 7.347, "density_g_cm3": 2.919, "optical_permittivity": 2.429}, "standard_errors_of_sampling": {"electron_barrier_ev": 0.171, "hole_barrier_ev": 0.16, "insulator_gap_ev": 0.144, "density_g_cm3": 0.048, "optical_permittivity": 0.036}, "standard_deviation_between_stacks_ev": 0.445, "with_the_glass_edges_from": {"r2scan": {"electron_barrier_ev": 0.481, "hole_barrier_ev": 1.452}, "hse06": {"electron_barrier_ev": 0.849, "hole_barrier_ev": 2.314}, "dielectric_dependent_pbe0_at_rest": {"electron_barrier_ev": 1.785, "hole_barrier_ev": 3.832}}, "partly_crystallised_but_counted_with_the_rest": {"stacks": "0 of 10", "cells_of_the_glass": "0 of 6"}, "definitions": "The barrier for holes is the channel's valence edge less the insulator's, and that for electrons is the insulator's conduction edge less the channel's. By our own rule, the glass's valence edge passes over one filled level for every 20 anions, which in oxides usually puts it 0.2 to 0.7 eV under the highest, and with nitrogen can put it further. Its conduction edge passes over up to as many empty levels that are spread over fewer than ten atoms.", "run_times": ["r²SCAN and HSE06 on the channel's crystal in our DFT code (8 atoms): 15 s on 16 vCPUs (AMD EPYC).", "melt, quench and vibrations of the glass with PET-MAD, 6 runs (125 atoms): 2,158 to 3,386 s each on 4 vCPUs (AMD EPYC).", "r²SCAN relaxation of the glass in our DFT code, 6 runs (125 atoms): 205 to 811 s each on 16 vCPUs (AMD EPYC, Intel Xeon).", "levels of the glass in our DFT code, once with HSE06 and twice with dielectric-dependent PBE0, 6 runs (125 atoms): 286 to 542 s each on 16 vCPUs (AMD EPYC).", "melt and quench of the insulator on the channel with PET-MAD, 10 runs (250 atoms): 810 to 1,609 s each on 16 vCPUs (AMD EPYC, Intel Xeon).", "r²SCAN relaxation of the stack in our DFT code, 10 runs (250 atoms): 189 to 366 s each on 16 vCPUs (AMD EPYC, Intel Xeon)."]}